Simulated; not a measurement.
{"formula": "RbCr5Se8", "space_group": "C2/m", "property": "refractive index and optical absorption", "method": {"name": "r²SCAN by independent particles, moved to HSE06's gap, without excitons, local fields, phonons or spin–orbit coupling", "program": "dft", "known_error": "We have no test on magnets, and in our tests on 54 other crystals with direct gaps over 1.2 eV, it missed the refractive index measured below the gap by 3% on average."}, "notes": ["In a magnet one shift for all transitions is crude, and those within an ion's own shell, which colour many such crystals, are missing.", "HSE06 can open a false gap in a magnetic chalcogenide, pnictide or intermetallic compound of V, Cr, Fe, Co or Ni that is really a metal, or make a real gap far too wide: in one of our tests three times the measured one.", "The onsets share the error of HSE06's gap. In our tests on 44 magnetic insulators of 3d metals, HSE06 missed the measured gap, mostly an edge of absorption, by 0.7 eV on average, and was usually too wide.", "Coordinates of k are in the reciprocal axes of the conventional cell.", "The remaining notes are on the crystal's structure and ground state.", "r²SCAN can choose the wrong magnetic order, or give one to a crystal that really has none."], "caution": "The crystal's structure or ground state is in some doubt; see the notes after the results.", "structure": {"cell": {"a": 18.975, "b": 3.683, "c": 9.157, "beta": 105.06}, "sites": [["Rb", "2a", 0, 0, 0], ["Cr", "2d", 0, 0.5, 0.5], ["Cr", "4i", 0.1586, 0, 0.4777], ["Cr", "4i", 0.2046, 0, 0.8343], ["Se", "4i", 0.0758, 0, 0.6517], ["Se", "4i", 0.2614, 0, 0.3431], ["Se", "4i", 0.3291, 0, 0.0115], ["Se", "4i", 0.4143, 0, 0.6719]], "relaxed_in": "r²SCAN", "starting_structure": "a calculated one from the Materials Project"}, "values": {"refractive_index_at_long_wavelengths": 3.28, "electronic_permittivity": 10.8, "refractive_index_at_589_nm": 3.32, "refractive_index_at_589_nm_by_polarisation": {"at 16° from c": 2.98, "along b": 3.34, "at 31° from a": 3.61}, "birefringence_at_long_wavelengths": 0.192, "birefringence_at_589_nm": 0.622, "abbe_number": null, "onset_of_direct_absorption_at_1_per_μm_eV": 1.24, "onset_above_band_gap_eV": 0.32, "onset_of_direct_absorption_at_10_per_μm_eV": 1.4, "direct_absorption_at_589_nm_per_μm": 29, "efficiency_of_an_ideal_solar_cell_0.5_μm_thick_by_direct_absorption_percent": 21.7}, "ground_state": {"method": "r²SCAN", "program": "dft", "energy_above_hull_meV_per_atom": 0, "magnetic_order": "ferromagnetic"}, "notes_on_the_results": {"notes": ["Every transition is moved up by 0.40 eV, which makes the least direct gap 1.24 eV, as in HSE06. The band gap in HSE06 is 0.92 eV, and without phonons nothing is absorbed between the two.", "The transition across r²SCAN's least direct gap, at a point near k = (0.15, 0.14, 0), is weak: its Kane energy 2|p|²/m is 0.24 eV, as a mean over polarisations. The first transition at that point whose mean Kane energy is 1 eV or more lies 0.89 eV higher.", "Some polarisation reaches 1 per μm at 1.24 eV, and at 1.35 eV all of them do, a spread of 0.11 eV. The first polarisation lies at 10° from c and the last at 25° from a, 90° apart.", "Up to 8 eV, the mean ε₂, smoothed, has peaks of 9.3 at 2.0 eV and 9.2 at 3.0 eV.", "Light of 589 nm lies above the direct gap, so the index there is the real part of a complex one, which we haven't tested and which can change fast with the wavelength. The mean index doesn't rise from 656 nm to 486, where it is 3.72 and 3.08, so it has no Abbe number.", "Sunlight (AM1.5G) offers 52.0 mA/cm² above the band gap of 0.92 eV, of which a film 500 nm thick on a mirror, with no reflection at its front, absorbs 37.6 by direct transitions. With only the radiative loss of a perfect absorber with that gap, a film's efficiency would be 21.7%. With so indirect a gap a real film also absorbs with a phonon's help, as silicon does, and could be far more efficient.", "The remaining notes are on the crystal's structure and ground state.", "The gap depends on the magnetic order: on the k-points of the final runs in r²SCAN, an order with opposed spins at +2.3 meV per Cr has a gap about 0.4 eV wider than the given order's.", "Without a U, the gap in r²SCAN of a compound with moments on an open d shell can be several times too narrow."]}, "run_times": {"this_property": ["HSE06 single point with band energies (14 atoms, 36 k-points, bands at 8 k-points, spin-polarised): 2.0 min on 16 vCPUs (AMD EPYC).", "PBEsol+U single point, 6 runs (14 atoms, 10 k-points, spin-polarised): 12 to 23 s each on 4 vCPUs (AMD EPYC), summing to 1.9 min.", "PBEsol+U search for the lowest filling of the orbitals (14 atoms, 10 k-points, spin-polarised, light settings): 2.5 min on 4 vCPUs (AMD EPYC).", "HSE06 single point with band energies (14 atoms, 36 k-points, bands at 8 k-points, spin-polarised): 9.4 min on 16 vCPUs (AMD EPYC).", "r²SCAN single point with independent-particle optics, 2 runs (14 atoms, 150 k-points, spin-polarised): 68 s (1 k-point for the optics, 46 empty bands) and 16 min (84 empty bands) on 16 vCPUs (AMD EPYC).", "Together these used 7.8 vCPU-hours."]}}